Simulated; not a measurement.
{"material": "amorphous Al₃₅Zn₃₄In₃₁ oxide", "family": "amorphous oxide semiconductors", "design": {"base": "In", "second": "Al", "second_percent": 35, "third": "Zn", "third_percent": 34, "fourth": null, "fourth_percent": 0}, "nominal_atomic_percent": {"Al": 15.02, "In": 13.3, "O": 57.08, "Zn": 14.59}, "method": "One cell of this glass, which learned potentials quenched from the melt and DFT then relaxed. One cell's values scatter about the glass's. Springs kept the hot anions from pairing. So fast a quench leaves more disorder than a real glass has, and the composition may really crystallise or unmix. VASP then calculated the cells in r²SCAN+rVV10 at one k-point, without spin. A cell counts as relaxed if no force is over 0.15 eV/Å. A learned potential proposes how the ions follow a strain or a field, and directions in which it slides are pinned. That can leave one cell's modulus a fifth too high. The moduli are Voigt's averages, an upper bound. Neighbours are counted within 1.32 times the cation's usual distance to its three nearest anions, and their means are over the cations. The mean bond length averages each kind of bond's median. The formation energy is from the elements' crystals and molecules, whose runs had their own cutoff and k-meshes, with no correction. The electrons' responses are plain r²SCAN's. The spectrum is of independent electrons on a finer mesh, with the empty bands raised by HSE06's shift. Tauc's line is fitted where α is 30,000 to 200,000 per cm, and no gap is given where it ends well below the cells' lowest transitions. The index is at 633 nm, from ε∞ in a finite field, with that spectrum's dispersion.", "check_against_measurements": {"summary": "Against measurements on dense films and bulk glasses of oxides and oxynitrides, this method's mean error, and its root-mean-square error in a change, were: density 1% low and 5% (45 cases); Young's modulus 18% low and 21% (29 cases); index 1% high and 3% (34 cases); dielectric constant κ 3% low and 37% (76 cases); Tauc gap 13% low and 23% (31 cases, and 1 with no value). Over amorphous materials of all sorts, they were 1% high and 2% for 50 bond lengths, and 1% high and 13% for 53 coordination numbers. No formation energy or thermal conductivity was compared.", "properties": {"density": {"bar": "met", "least_change_taken_as_resolved": "12%"}, "Young's modulus": {"bar": "missed, with an error in a change of 21% (23% among films), against a bar of 11% and 64% for predicting no change", "least_change_taken_as_resolved": "26%"}, "refractive index": {"bar": "missed, with an error in a change of 4.1% among films, against a bar of 3.5% and 19% for predicting no change", "least_change_taken_as_resolved": "7%"}, "dielectric constant κ": {"bar": "missed, with an error in a change of 37% (45% among films), against a bar of 15% and 90% for predicting no change", "least_change_taken_as_resolved": "57%"}, "mean bond length": {"bar": "missed, with an error in a change of 2.7% among films, against a bar of 2% and 22% for predicting no change", "least_change_taken_as_resolved": "4%"}, "mean coordination number": {"bar": "missed, with an error in a change of 13% (15% among films), against a bar of 10% and 69% for predicting no change", "least_change_taken_as_resolved": "17%"}}}, "atoms_in_the_cell": {"Al": 15, "In": 13, "O": 57, "Zn": 15}, "density_g_per_cm3": 4.985, "youngs_modulus_gpa": 106.811, "mean_coordination": 4.488, "mean_bond_length_angstrom": 1.978, "formation_energy_ev_per_atom": -2.243, "static_dielectric_constant": 10.896, "refractive_index": 1.876, "bulk_modulus_gpa": 97.959, "shear_modulus_gpa": 40.512, "electronic_dielectric_constant": 3.4, "hse06_gap_between_levels_at_gamma_ev": 3.163, "failures": [], "structure_from_the_learned_potential": {"cubic_cell_side_angstrom": 10.825, "positions_angstrom": {"Al": [[3.332, 8.998, 2.214], [1.026, 7.459, 8.736], [10.699, 0.077, 3.054], [2.58, 4.916, 8.229], [6.261, 7.644, 9.176], [6.398, 4.53, 8.056], [9.003, 0.847, 7.001], [2.087, 2.492, 10.809], [4.476, 0.419, 10.817], [5.939, 9.504, 6.786], [0.335, 7.981, 2.918], [8.197, 5.694, 6.037], [3.849, 6.57, 3.702], [1.447, 2.744, 3.091], [8.538, 9.409, 1.66]], "In": [[4.415, 0.848, 4.226], [8.889, 5.684, 3.001], [1.012, 2.504, 8.167], [3.204, 3.66, 5.214], [7.19, 5.076, 0.306], [9.843, 5.213, 8.316], [3.369, 9.328, 8.525], [7.494, 10.641, 4.217], [10.104, 2.983, 5.08], [0.578, 9.453, 6.12], [4.497, 1.686, 7.463], [0.839, 5.919, 5.512], [6.905, 2.956, 4.791]], "O": [[8.562, 3.716, 3.808], [10.309, 3.5, 9.388], [10.485, 6.776, 9.542], [8.905, 2.086, 0.531], [5.282, 0.168, 6.189], [3.751, 9.782, 3.745], [3.496, 10.062, 0.842], [4.749, 8.243, 9.885], [9.248, 5.246, 0.969], [6.793, 5.923, 2.281], [2.521, 3.674, 9.506], [6.331, 1.301, 3.328], [9.571, 10.013, 6.84], [5.008, 2.599, 5.45], [8.076, 1.059, 8.446], [3.909, 4.843, 3.506], [7.025, 8.964, 2.52], [1.02, 4.771, 7.435], [10.772, 6.452, 3.675], [5.118, 7.056, 4.805], [1.161, 3.962, 4.447], [5.402, 3.192, 8.58], [0.253, 9.441, 4.035], [1.716, 8.333, 1.91], [5.786, 6.168, 8.312], [7.285, 7.245, 10.601], [4.569, 8.43, 7.005], [4.257, 7.482, 2.193], [7.783, 4.415, 9.173], [6.887, 9.1, 8.283], [6.202, 0.39, 0.25], [8.963, 10.722, 2.788], [0.591, 7.532, 6.986], [3.597, 5.039, 6.787], [2.985, 2.145, 3.599], [8.19, 1.379, 5.508], [7.157, 9.123, 5.564], [6.272, 3.334, 1.092], [2.441, 9.952, 6.634], [2.634, 2.335, 6.855], [4.267, 0.285, 9.034], [1.511, 9.007, 9.401], [1.055, 1.323, 9.937], [2.435, 7.138, 4.625], [8.165, 6.687, 4.658], [4.872, 5.25, 0.244], [2.516, 6.511, 8.996], [9.719, 4.821, 6.115], [10.415, 1.862, 6.816], [3.708, 1.964, 0.398], [0.185, 1.647, 3.709], [1.183, 3.147, 1.387], [8.405, 6.663, 7.492], [6.947, 4.487, 6.365], [0.528, 0.017, 1.47], [9.669, 8.052, 1.87], [8.847, 9.922, 0.01]], "Zn": [[10.233, 3.601, 0.603], [6.06, 7.6, 1.41], [9.365, 7.177, 0.152], [1.542, 9.699, 0.359], [7.389, 10.546, 9.703], [8.534, 8.464, 7.082], [3.842, 6.629, 10.384], [3.376, 8.748, 5.372], [6.707, 7.719, 4.056], [4.767, 3.385, 10.42], [4.81, 6.488, 6.615], [10.18, 0.643, 0.058], [8.512, 2.59, 9.476], [7.142, 1.648, 1.413], [5.189, 4.548, 2.173]]}}, "structure_relaxed_by_dft": {"cubic_cell_side_angstrom": 10.808, "positions_angstrom": {"Al": [[3.31, 8.981, 2.202], [1.025, 7.459, 8.717], [10.678, 0.081, 3.05], [2.581, 4.919, 8.228], [6.252, 7.623, 9.162], [6.386, 4.518, 8.042], [8.981, 0.846, 6.989], [2.093, 2.484, 10.8], [4.478, 0.414, 10.806], [5.941, 9.477, 6.769], [0.326, 7.969, 2.915], [8.188, 5.686, 6.028], [3.833, 6.554, 3.693], [1.44, 2.743, 3.087], [8.515, 9.4, 1.655]], "In": [[4.404, 0.843, 4.216], [8.877, 5.69, 2.986], [1.013, 2.498, 8.153], [3.195, 3.65, 5.21], [7.182, 5.071, 0.314], [9.822, 5.202, 8.318], [3.376, 9.31, 8.511], [7.477, 10.623, 4.213], [10.075, 2.976, 5.076], [0.586, 9.463, 6.112], [4.498, 1.674, 7.447], [0.836, 5.911, 5.509], [6.882, 2.959, 4.762]], "O": [[8.54, 3.727, 3.798], [10.292, 3.48, 9.372], [10.476, 6.769, 9.529], [8.891, 2.084, 0.531], [5.284, 0.157, 6.172], [3.741, 9.761, 3.731], [3.49, 10.043, 0.833], [4.752, 8.233, 9.885], [9.235, 5.241, 0.958], [6.781, 5.93, 2.289], [2.521, 3.672, 9.498], [6.318, 1.299, 3.322], [9.555, 10.0, 6.821], [4.999, 2.597, 5.442], [8.044, 1.054, 8.429], [3.89, 4.827, 3.503], [6.998, 8.961, 2.504], [1.019, 4.777, 7.434], [10.762, 6.434, 3.668], [5.112, 7.037, 4.785], [1.156, 3.96, 4.442], [5.4, 3.176, 8.566], [0.241, 9.428, 4.027], [1.697, 8.319, 1.896], [5.774, 6.151, 8.299], [7.279, 7.228, 10.58], [4.57, 8.408, 6.998], [4.224, 7.458, 2.175], [7.769, 4.404, 9.162], [6.879, 9.074, 8.267], [6.203, 0.378, 0.262], [8.943, 10.713, 2.778], [0.594, 7.538, 6.971], [3.595, 5.023, 6.785], [2.976, 2.135, 3.586], [8.176, 1.388, 5.497], [7.155, 9.095, 5.551], [6.274, 3.333, 1.105], [2.451, 9.953, 6.624], [2.629, 2.317, 6.842], [4.273, 0.283, 9.025], [1.508, 9.012, 9.37], [1.067, 1.309, 9.925], [2.433, 7.127, 4.63], [8.176, 6.69, 4.656], [4.863, 5.242, 0.253], [2.516, 6.516, 8.993], [9.703, 4.805, 6.113], [10.398, 1.853, 6.812], [3.714, 1.958, 0.403], [0.174, 1.651, 3.705], [1.184, 3.151, 1.382], [8.39, 6.645, 7.489], [6.937, 4.479, 6.352], [0.534, 0.027, 1.472], [9.631, 8.036, 1.887], [8.848, 9.889, 0.001]], "Zn": [[10.225, 3.605, 0.596], [6.032, 7.601, 1.392], [9.352, 7.193, 0.142], [1.533, 9.706, 0.339], [7.374, 10.509, 9.685], [8.534, 8.443, 7.064], [3.819, 6.636, 10.411], [3.379, 8.733, 5.368], [6.704, 7.685, 4.022], [4.769, 3.378, 10.403], [4.813, 6.469, 6.593], [10.167, 0.652, 0.057], [8.484, 2.581, 9.467], [7.146, 1.644, 1.422], [5.172, 4.536, 2.174]]}}, "run_times": ["melt and quench on the learned potential PET-MAD-S 1.6 (with VASP's single points, to correct its pressure), 6 runs (98 to 100 atoms): 2,362 to 3,482 s each on 16 vCPUs (AMD EPYC, Intel Xeon).", "r²SCAN+rVV10 relaxation in VASP, 6 runs (98 to 100 atoms): 764 to 2,663 s each on 16 vCPUs (AMD EPYC, Intel Xeon).", "r²SCAN response to a field in VASP, 4 runs (98 to 100 atoms): 1,691 to 3,202 s each on 16 vCPUs (AMD EPYC, Intel Xeon).", "r²SCAN+rVV10 force constants in VASP, 4 runs (98 to 100 atoms): 1,390 to 2,030 s each on 16 vCPUs (AMD EPYC).", "r²SCAN+rVV10 elastic constants in VASP, 6 runs (98 to 100 atoms): 1,999 to 3,456 s each on 16 vCPUs (AMD EPYC, Intel Xeon).", "HSE06 levels in VASP, 4 runs (98 to 100 atoms): 212 to 246 s each on 16 vCPUs (AMD EPYC, Intel Xeon).", "r²SCAN optical spectrum in VASP, 4 runs (98 to 100 atoms): 1,381 to 3,088 s each on 16 vCPUs (AMD EPYC, Intel Xeon)."]}